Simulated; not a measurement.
{"formula": "Ir8Pd", "space_group": "I4/mmm", "property": "Mössbauer parameters", "of": {"nucleus": "193Ir"}, "method": {"name": "r²SCAN", "program": "dft", "known_error": "These runs use's own PAW data, which differ from the ground state's."}, "notes": ["Spin–orbit coupling is left out, which can move the gradients at and beside Ir. In our tests it moved some heavy elements' by next to nothing, and Bi's in Bi₂Se₃ by over half."], "caution": "Some of these results are doubtful; see the notes after them.", "structure": {"cell": {"a": 8.172, "c": 3.846}, "sites": [["Pd", "2a", 0, 0, 0], ["Ir", "8h", 0.3297, 0.3297, 0], ["Ir", "8i", 0.3358, 0, 0]], "relaxed_in": "r²SCAN", "starting_structure": "a guess, made by putting other elements into a known structure and scaling its cell"}, "values": {"sites": {"Ir1": {"isomer_shift_mm_per_s": 0.04, "quadrupole_splitting_mm_per_s": 0.47, "Vzz_1e21_V_per_m2": 2.93, "asymmetry": 0.43, "Vzz_axis": "along c"}, "Ir2": {"isomer_shift_mm_per_s": 0.08, "quadrupole_splitting_mm_per_s": 0.4, "Vzz_1e21_V_per_m2": 2.57, "asymmetry": 0.22, "Vzz_axis": "at right angles to c (along its bonds to Ir and Pd)"}}, "mean_isomer_shift_mm_per_s": 0.06}, "ground_state": {"method": "r²SCAN", "program": "dft", "energy_above_hull_meV_per_atom": 51, "magnetic_order": "none"}, "notes_on_the_results": {"notes": ["The parameters are for atoms at rest. Velocities are for the γ ray of 73 keV. The splitting has the sign of eQVzz, for the ground level's tabulated quadrupole moment Q of +751 mb (Stone, IAEA, INDC(NDS)-0833, 2021). A site's number counts its element's sites in the structure's order.", "At Ir2, a coarser mesh of k-points changes the quadrupole splitting by 0.03 mm/s.", "By Löwdin's projections in the DFT code, Ir1's d orbitals hold 7.86 electrons, and dxy + dx²−y² − (dxz + dyz)/2 − dz² is +0.02, with z along the axis of Vzz; Ir2's d orbitals hold 7.86 electrons, and dxy + dx²−y² − (dxz + dyz)/2 − dz² is −0.01, with z along the axis of Vzz. These counts move charge from anions to cations, so they compare only between sites with like neighbours, and to about 0.03 electron. A positive imbalance makes Vzz more positive, but uneven p orbitals, which aren't counted, often outweigh it.", "The isomer shift is against Ir metal, from the density at the nucleus by a straight line that is fitted to the measured shifts of 7 sites. So few sites make the known error itself unsure, and five of them are complex ions, which we calculated in salts of our own choice."]}, "run_times": {"this_property": ["r²SCAN single point with electric field gradients (9 atoms, 3,000 k-points): 1.9 min on 4 vCPUs (Intel Xeon).", "r²SCAN single point with electric field gradients on a coarser k-mesh as a check (9 atoms, 1,536 k-points): 76 s on 4 vCPUs (Intel Xeon).", "r²SCAN single point (9 atoms, 648 k-points): 26 s on 4 vCPUs (AMD EPYC).", "Together these used 14 vCPU-minutes."]}}